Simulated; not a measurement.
{"material": "amorphous Sc₀.₉Al₀.₁O₁.₅ on 4H-SiC", "family": "amorphous insulators on GaN and silicon carbide", "design": {"channel": "4H-SiC", "host": "Sc", "guest": "Al", "share": 0.1, "nitrogen": 0}, "what": "one cell of amorphous Sc₀.₉Al₀.₁O₁.₅", "formula": "Al4Sc38O63", "method": "Quenched from the melt with the learned potential PET-MAD, which also gave the vibrations, and relaxed with its cell in r²SCAN (our DFT code). The gap with vibrations is from one snapshot, so its difference from the gap at rest is noisy. A gap is at Γ. It passes over one filled level for every 20 anions, and up to as many empty ones that are spread over fewer than ten atoms. Our DFT code is version 0.2.0, and VASP is version 6.6.1, in our patched build r10. PET-MAD gives forces in two ways, as the gradient of its energy and by a quicker direct prediction, which needn't agree with it. This cell was quenched with the gradient, and the glasses in the method's own check against measurements with the direct forces. The optical permittivity is from r²SCAN in VASP.", "check_against_measurements": {"summary": "Barriers for holes were compared with 18 photoemission values from three groups, mostly of simple oxides on GaN. A change of insulator within one group's values was 0.63 eV off, against 1.03 eV for predicting no change, but among the metal oxides alone it was hardly better than predicting no change. Barriers for electrons failed the same check (1.6 eV off, no better than no change), and oxynitrides, the interface's own dipole and the other properties are unchecked.", "properties": {"barrier for holes": {"bar": "missed, with an error in a change of 0.63 eV, where 0.5 was allowed and predicting no change gives 1.03", "least_change_taken_as_resolved": "0.65 eV"}}, "failed": {"barrier for electrons": "an error in a change of 1.63 eV, against a bar of 0.50 and 1.60 for predicting no change"}}, "known_limit": "Against 12 measured cases on GaN and SiC, ten of this method's conduction edges were within about 0.8 eV, as often high as low. MgO's was about 3 eV too low, and that of an oxide of Al and Ti 1.5 eV too high. So a change in the barrier for electrons between insulators was no better than predicting none.", "caveats": ["By our own rule, a cell is partly crystallised if its cations' strongest Bragg peak is over half a perfect crystal's. Glassy ones have 0.15 to 0.4 of it, and some lie between.", "The hybrid's gaps of these glasses can miss those of real films by about 2 eV either way. Silica's is 9.9 eV against a measured 8.9 (Afanas'ev and Stesmans, 2000), and MgO's barriers on GaN are 2.3 eV for holes and 0.1 for electrons, against a measured 1.2 and 2.8 (Supardan and colleagues, 2019)."], "quench_ps": 14.1, "partly_crystallised": false, "density_g_cm3": 3.6, "optical_permittivity_zz": 3.974, "gap_ev": {"r2scan": 4.47, "hse06": 5.663, "dielectric_dependent_pbe0": 6.438, "dielectric_dependent_pbe0_with_vibrations": 5.844}, "cations": {"Al": {"anions_around": 4.0, "median_bond_angstrom": 1.771}, "Sc": {"anions_around": 5.763, "median_bond_angstrom": 2.101}}, "largest_force_left_ev_angstrom": 0.041, "structure_from_learned_potential": {"lattice_angstrom": [[10.948, 0.0, 0.0], [0.0, 10.948, 0.0], [0.0, 0.0, 10.948]], "sites_fractional": [["O", 0.5766, 0.1947, 0.7388], ["Sc", 0.7144, 0.0311, 0.3348], ["O", 0.7866, 0.8816, 0.2574], ["O", 0.6732, 0.394, 0.3116], ["O", 0.9176, 0.3855, 0.3783], ["O", 0.5874, 0.3288, 0.0716], ["Sc", 0.4719, 0.006, 0.4693], ["Sc", 0.3145, 0.4672, 0.5187], ["Sc", 0.4188, 0.5631, 0.769], ["Sc", 0.9019, 0.7455, 0.2982], ["Sc", 0.0467, 0.2828, 0.6095], ["Sc", 0.6264, 0.5538, 0.4127], ["Sc", 0.761, 0.3021, 0.4553], ["O", 0.1143, 0.3588, 0.7874], ["O", 0.3901, 0.1609, 0.2083], ["O", 0.6874, 0.1217, 0.9397], ["Sc", 0.2197, 0.8818, 0.266], ["O", 0.5814, 0.6572, 0.723], ["O", 0.0702, 0.7937, 0.9558], ["Sc", 0.0668, 0.1895, 0.8763], ["O", 0.8347, 0.8827, 0.9472], ["O", 0.9997, 0.572, 0.9341], ["Sc", 0.5096, 0.0261, 0.1252], ["Al", 0.2305, 0.4136, 0.2108], ["O", 0.2571, 0.7169, 0.1561], ["O", 0.8221, 0.0494, 0.747], ["O", 0.2945, 0.7658, 0.4001], ["O", 0.8167, 0.7547, 0.6755], ["O", 0.3926, 0.4235, 0.1979], ["Sc", 0.0921, 0.6529, 0.0869], ["Sc", 0.7694, 0.2146, 0.0735], ["Sc", 0.3555, 0.6265, 0.2946], ["O", 0.573, 0.8546, 0.0625], ["Sc", 0.4417, 0.9907, 0.7841], ["O", 0.8511, 0.1378, 0.3951], ["O", 0.1826, 0.4906, 0.0818], ["O", 0.1197, 0.4544, 0.5631], ["O", 0.2043, 0.2497, 0.9861], ["Sc", 0.3987, 0.7776, 0.0491], ["O", 0.4152, 0.4103, 0.9143], ["Sc", 0.5266, 0.2551, 0.9079], ["O", 0.5842, 0.1848, 0.4449], ["Sc", 0.4738, 0.2503, 0.595], ["Sc", 0.4997, 0.4905, 0.0645], ["O", 0.3403, 0.9367, 0.1325], ["Sc", 0.2503, 0.0973, 0.0703], ["O", 0.3249, 0.6333, 0.6211], ["Al", 0.9575, 0.7748, 0.5946], ["O", 0.3582, 0.8511, 0.8774], ["O", 0.6942, 0.3946, 0.8296], ["Al", 0.331, 0.7794, 0.5579], ["O", 0.2377, 0.5934, 0.8394], ["O", 0.7482, 0.6338, 0.2595], ["Sc", 0.0783, 0.533, 0.7346], ["O", 0.9996, 0.9251, 0.5507], ["O", 0.103, 0.172, 0.4672], ["O", 0.543, 0.9446, 0.3053], ["O", 0.4518, 0.5399, 0.4233], ["O", 0.6454, 0.1396, 0.1983], ["O", 0.0463, 0.7192, 0.7177], ["Sc", 0.1987, 0.78, 0.817], ["O", 0.4091, 0.4076, 0.6648], ["O", 0.3805, 0.093, 0.6307], ["O", 0.9024, 0.494, 0.7266], ["O", 0.7067, 0.9696, 0.5185], ["O", 0.6141, 0.9062, 0.7993], ["Sc", 0.8314, 0.4741, 0.2343], ["Sc", 0.5232, 0.2809, 0.2618], ["Sc", 0.1725, 0.0241, 0.579], ["Sc", 0.6481, 0.8112, 0.6036], ["O", 0.145, 0.2878, 0.2491], ["O", 0.9669, 0.6827, 0.4625], ["Sc", 0.8655, 0.0492, 0.5722], ["Sc", 0.2591, 0.1744, 0.3494], ["O", 0.2924, 0.0038, 0.4195], ["Sc", 0.8643, 0.4482, 0.9166], ["O", 0.1054, 0.0349, 0.97], ["Sc", 0.623, 0.7409, 0.8963], ["O", 0.8399, 0.3848, 0.0871], ["O", 0.8617, 0.2446, 0.6092], ["O", 0.1409, 0.0522, 0.2287], ["Sc", 0.9141, 0.7283, 0.8612], ["Sc", 0.7631, 0.2283, 0.7695], ["O", 0.6369, 0.7318, 0.4413], ["Sc", 0.6274, 0.7822, 0.2468], ["O", 0.6911, 0.4499, 0.5507], ["O", 0.4676, 0.8655, 0.5851], ["O", 0.8969, 0.2588, 0.8964], ["O", 0.3595, 0.295, 0.4426], ["O", 0.5005, 0.6547, 0.1863], ["O", 0.2141, 0.5109, 0.3421], ["Sc", 0.0026, 0.1737, 0.2855], ["O", 0.2345, 0.8695, 0.6546], ["O", 0.9065, 0.11, 0.1393], ["O", 0.0392, 0.8237, 0.2005], ["Sc", 0.0421, 0.5212, 0.4067], ["Sc", 0.2311, 0.4161, 0.9252], ["Al", 0.7398, 0.986, 0.8662], ["O", 0.4817, 0.6378, 0.9452], ["O", 0.9851, 0.5857, 0.2321], ["O", 0.0906, 0.1302, 0.7031], ["Sc", 0.9822, 0.9453, 0.0653], ["O", 0.4293, 0.0972, 0.9479], ["O", 0.762, 0.6254, 0.9029], ["Sc", 0.7258, 0.5351, 0.7106]]}, "structure_after_r2scan": {"lattice_angstrom": [[10.903, 0.103, 0.132], [0.103, 11.032, -0.219], [0.132, -0.219, 10.837]], "sites_fractional": [["O", 0.5717, 0.2134, 0.7407], ["Sc", 0.7158, 0.031, 0.3285], ["O", 0.7891, 0.8777, 0.2502], ["O", 0.6723, 0.3913, 0.3078], ["O", 0.9193, 0.3759, 0.3709], ["O", 0.5843, 0.3177, 0.0712], ["Sc", 0.4729, 0.0055, 0.4714], ["Sc", 0.3114, 0.469, 0.5184], ["Sc", 0.4205, 0.5658, 0.7726], ["Sc", 0.9033, 0.7427, 0.3009], ["Sc", 0.0373, 0.2892, 0.6186], ["Sc", 0.624, 0.5571, 0.4096], ["Sc", 0.7579, 0.3031, 0.4534], ["O", 0.1091, 0.3609, 0.7953], ["O", 0.3885, 0.1589, 0.2048], ["O", 0.6808, 0.1239, 0.9346], ["Sc", 0.2162, 0.8825, 0.269], ["O", 0.5818, 0.6601, 0.7172], ["O", 0.073, 0.7953, 0.9604], ["Sc", 0.0659, 0.1886, 0.8815], ["O", 0.8387, 0.8954, 0.9445], ["O", 0.9983, 0.5779, 0.9325], ["Sc", 0.5082, 0.0174, 0.1275], ["Al", 0.2339, 0.4125, 0.2118], ["O", 0.2576, 0.7133, 0.1601], ["O", 0.8182, 0.0504, 0.7394], ["O", 0.2917, 0.7705, 0.408], ["O", 0.8209, 0.7609, 0.6766], ["O", 0.3953, 0.4248, 0.1996], ["Sc", 0.0944, 0.6508, 0.0856], ["Sc", 0.7653, 0.2189, 0.069], ["Sc", 0.3534, 0.6273, 0.2982], ["O", 0.5735, 0.8467, 0.0622], ["Sc", 0.4265, 0.9683, 0.7743], ["O", 0.8501, 0.1357, 0.3927], ["O", 0.1815, 0.4854, 0.0851], ["O", 0.1209, 0.4508, 0.5635], ["O", 0.2129, 0.2443, 0.9826], ["Sc", 0.4005, 0.7672, 0.0534], ["O", 0.4194, 0.4039, 0.9165], ["Sc", 0.5103, 0.2355, 0.9156], ["O", 0.5847, 0.1857, 0.4463], ["Sc", 0.4679, 0.252, 0.5975], ["Sc", 0.5071, 0.4839, 0.0632], ["O", 0.3389, 0.9307, 0.1345], ["Sc", 0.2513, 0.0919, 0.067], ["O", 0.3133, 0.6436, 0.6353], ["Al", 0.9634, 0.7766, 0.5961], ["O", 0.3695, 0.8278, 0.8763], ["O", 0.7072, 0.4077, 0.8217], ["Al", 0.3316, 0.7817, 0.5649], ["O", 0.2388, 0.5907, 0.8535], ["O", 0.7502, 0.6313, 0.2599], ["Sc", 0.0857, 0.5353, 0.7387], ["O", 0.0067, 0.9225, 0.5487], ["O", 0.0987, 0.1743, 0.47], ["O", 0.544, 0.9443, 0.3036], ["O", 0.4485, 0.5485, 0.4302], ["O", 0.643, 0.134, 0.1946], ["O", 0.0523, 0.7212, 0.7168], ["Sc", 0.2028, 0.7747, 0.8191], ["O", 0.3992, 0.4128, 0.6658], ["O", 0.3802, 0.0961, 0.6306], ["O", 0.9134, 0.4921, 0.7157], ["O", 0.7085, 0.9692, 0.513], ["O", 0.6122, 0.9077, 0.7959], ["Sc", 0.8339, 0.4722, 0.2336], ["Sc", 0.5203, 0.2786, 0.2634], ["Sc", 0.1721, 0.0277, 0.5793], ["Sc", 0.6532, 0.8156, 0.6032], ["O", 0.1492, 0.2898, 0.2519], ["O", 0.9659, 0.6793, 0.464], ["Sc", 0.8674, 0.0504, 0.565], ["Sc", 0.257, 0.1751, 0.3506], ["O", 0.2929, 0.0069, 0.4185], ["Sc", 0.868, 0.4497, 0.9093], ["O", 0.1062, 0.034, 0.9683], ["Sc", 0.619, 0.7431, 0.8907], ["O", 0.8251, 0.3938, 0.0783], ["O", 0.8545, 0.2458, 0.608], ["O", 0.1371, 0.0521, 0.2286], ["Sc", 0.9159, 0.7361, 0.8633], ["Sc", 0.7557, 0.2306, 0.7699], ["O", 0.6357, 0.7354, 0.4388], ["Sc", 0.6301, 0.7791, 0.2448], ["O", 0.6974, 0.4602, 0.5431], ["O", 0.468, 0.8681, 0.5897], ["O", 0.8928, 0.2571, 0.8953], ["O", 0.3616, 0.2979, 0.4381], ["O", 0.5022, 0.6518, 0.1899], ["O", 0.2139, 0.5134, 0.3457], ["Sc", 0.0012, 0.1821, 0.2881], ["O", 0.2457, 0.8858, 0.6719], ["O", 0.9061, 0.1194, 0.1382], ["O", 0.0392, 0.8224, 0.2042], ["Sc", 0.0399, 0.5152, 0.4082], ["Sc", 0.2354, 0.4106, 0.9251], ["Al", 0.7389, 0.9876, 0.8599], ["O", 0.4908, 0.6274, 0.9465], ["O", 0.9874, 0.5821, 0.2334], ["O", 0.0848, 0.1355, 0.704], ["Sc", 0.9837, 0.948, 0.0707], ["O", 0.4212, 0.0778, 0.9451], ["O", 0.7653, 0.6356, 0.8949], ["Sc", 0.7357, 0.5421, 0.7061]]}, "run_times": ["r²SCAN and HSE06 on the channel's crystal in our DFT code (8 atoms): 8 s on 16 vCPUs (Intel Xeon).", "melt and quench of the insulator on the channel with PET-MAD, 10 runs (280 atoms): 780 to 4,178 s each on 16 vCPUs (AMD EPYC).", "r²SCAN relaxation of the stack in our DFT code, 10 runs (376 atoms): 167 to 543 s each on 16 vCPUs (AMD EPYC, Intel Xeon).", "melt, quench and vibrations of the glass with PET-MAD, on its energy's gradient, 6 runs (105 atoms): 2,249 to 2,988 s each on 4 vCPUs (Intel Xeon).", "r²SCAN relaxation of the glass in our DFT code, 6 runs (105 atoms): 82 to 464 s each on 16 vCPUs (AMD EPYC, Intel Xeon).", "levels of the glass in our DFT code, once with HSE06 and twice with dielectric-dependent PBE0, 6 runs (105 atoms): 220 to 344 s each on 16 vCPUs (AMD EPYC)."]}